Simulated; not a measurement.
{"formula": "InRhF6", "space_group": "R-3", "property": "large polarons", "method": {"name": "r²SCAN, by Fröhlich's model and Feynman's solution of it, from the band masses, the Born charges and the vibrations at Γ", "program": "dft", "known_error": "In our tests on six simple semiconductors and halides, the electrons' coupling lay within 20% of the value that follows from measurements in five (listed by Devreese, arXiv:cond-mat/0004497) and was half of it in CuCl (whose measured phonon we took from memory), and holes, edges of d or f bands and compounds of Pb, Bi or Po weren't tested."}, "notes": ["Spin–orbit coupling is left out. Where an edge is made of the levels of In, other than s levels, it can change that carrier's mass severalfold, and the other values change with the mass.", "Masses are in electron masses, at the polar phonons' energy from each band edge, and α is the Fröhlich coupling. The model leaves out short-range forces, which can trap a carrier whatever its α.", "Here k is in the reciprocal vectors of the cell that is given.", "The remaining notes are on the crystal's structure and ground state.", "In our tests on compounds of Rh, Ir, Pd, Pt or Au with oxygen or a halogen, the gap in r²SCAN was typically 30 to 50% narrower than HSE06's, which may itself be too wide."], "caution": "Some of these results are doubtful; see the notes after them.", "values": {"electron_frohlich_coupling": 4.04, "electron_polaron_binding_meV": 220, "electron_polaron_mass_m_e": 6.2, "hole_frohlich_coupling": 7.45, "hole_polaron_binding_meV": null, "hole_polaron_mass_m_e": null, "mean_longitudinal_polar_phonon_meV": 51}, "structure": {"cell": {"a": 5.056, "c": 14.168}, "sites": [["In", "3a", 0, 0, 0], ["Rh", "3b", 0, 0, 0.5], ["F", "18f", 0.0122, 0.3526, 0.2483]], "relaxed_in": "r²SCAN", "starting_structure": "a calculated one, made by putting other elements into a structure from the Materials Project or the Crystallography Open Database and relaxing it with the learned potential PET-OMat"}, "ground_state": {"method": "r²SCAN", "program": "dft", "energy_above_hull_meV_per_atom": 19, "magnetic_order": "none"}, "notes_on_the_results": {"notes": ["ε∞ is 2.88 and ε₀ is 5.35, and 1/ε∞ − 1/ε₀, as a mean over directions, is 0.160. The longitudinal polar modes that screen most lie between 23 and 77 meV. One mean stands for them only roughly.", "Electrons, at the zone-boundary point k = (0, 0.5, 1): the conductivity mass is 2.1, and α uses ⟨√m⟩² = 2.2. Summed over the polar modes, α is 4.04, and with a mean phonon of 51 meV the length √(ħ/2mω) is 5.7 Å. The polaron is bound by 220 meV, and its mass is 6.2. So heavy a carrier, with so short a length, may really be a small polaron, which this model doesn't describe.", "Holes, at the zone-boundary point k = (0, 0.5, 1): the conductivity mass is 6.9, and α uses ⟨√m⟩² = 7.6. Summed over the polar modes, α is 7.45, and with a mean phonon of 51 meV the length √(ħ/2mω) is 3.1 Å. The polaron is bound by 452 meV, and its mass is 300. With the band's anisotropy, the coupling is taken to add to the polaron's mass as α = 8.46 would in a round band. By direction and band, the masses run from about 3.9 to 15 or more, so one mass stands for them only roughly. The polaron's binding and mass count as no value, since so strongly coupled a carrier may well trap itself and hop, which a large polaron's model doesn't describe. Another valley at Γ, 0.07 eV further from the gap, is left out."]}, "run_times": {"this_property": ["r²SCAN DFPT Γ-point phonons, permittivity and Born charges with their ground state (8 atoms, 162 k-points, further k-points of its own for the field's response): 17 s on 16 vCPUs (AMD EPYC).", "r²SCAN single point with band energies, 4 runs (8 atoms, 98 k-points): from 5 s (bands at 3 k-points) to 15 s (bands at 189 k-points) on 4 vCPUs (AMD EPYC), summing to 32 s.", "Together these used 6.7 vCPU-minutes."]}}